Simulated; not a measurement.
{"formula": "ScRhSi2", "space_group": "Pnma", "property": "relaxed structure and formation energy", "method": {"name": "r²SCAN", "program": "dft", "known_error": "On alloys and other crystals with few anions or none in our tests, it missed measured formation enthalpies by 0.05 eV per atom and volumes by 1.5% on average."}, "notes": ["A learned potential took the relaxation's first steps, and DFT finished it. No distortion of lower symmetry was looked for, except any that an order of spins or orbitals brings, so the crystal may be unstable against one.", "The hull is built from a list of measured and predicted phases of these elements, in the same method. Most of those were relaxed by a learned potential and then loosely by DFT, which in a few left the potential's cell as it was.", "In our tests the cohesive energies of 22 transition metals missed by 0.4 eV per atom on average, and a compound carries its elements' errors in proportion.", "The states at the Fermi level are averaged over about 0.1 eV.", "A label such as Si1 counts that element's sites, in the structure's order.", "The formation energy is relative to hcp Sc (ferromagnetic in r²SCAN, unlike the real metal; the moments lower it by about 40 meV per atom), fcc Rh and diamond Si.", "Our list of phases has no other structure of this formula, so none was compared."], "values": {"formation_energy_eV_per_atom": -0.95, "energy_above_hull_meV_per_atom": 0, "cohesive_energy_eV_per_atom": 5.65, "band_gap_eV": 0.0, "states_at_fermi_level_per_eV_per_atom": 0.17, "unenhanced_sommerfeld_coefficient_mJ_per_K2_per_mol_of_atoms": 0.39, "density_g_per_cm3": 5.61, "volume_Å3_per_atom": 15.11, "magnetic_order": "none", "dimensions_of_bonding": 3, "is_polar": false, "nearest_neighbours_Å": {"Rh–Si": 2.41, "Sc–Si": 2.76}, "neighbours": {"Sc": "7 Si at 2.76 to 2.85 Å, 5 Rh (1 at 2.85, 2 at 2.97 and 2 at 3.11 Å) and 2 Sc at 3.41 Å", "Rh": "5 Si at 2.41 to 2.53 Å, 5 Sc (1 at 2.85, 2 at 2.97 and 2 at 3.11 Å) and 2 Rh at 2.95 Å [distorted cuboctahedron]", "Si1": "3 Rh (2 at 2.42 and 1 at 2.53 Å), 3 Si (1 at 2.49 and 2 at 2.64 Å) and 3 Sc (1 at 2.76 and 2 at 2.85 Å)", "Si2": "2 Rh at 2.41 and 2.45 Å, 3 Si (1 at 2.49 and 2 at 2.64 Å) and 4 Sc (2 at 2.80 and 2 at 2.81 Å)"}, "lowest_mixture_of_other_formulas": [{"formula": "Sc2Rh3Si5", "space_group": "C2/c", "share_of_atoms": 0.5, "formation_energy_eV_per_atom": -0.918, "structure_is_by_analogy": true}, {"formula": "Sc3Rh2Si4", "space_group": "Pnma", "share_of_atoms": 0.45, "formation_energy_eV_per_atom": -1.018, "structure_is_by_analogy": true}, {"formula": "Si", "share_of_atoms": 0.05}], "energy_above_that_mixture_meV_per_atom": -33}, "measured": ["Measured at an unlisted temperature: a = 6.292 Å, b = 4.025 Å and c = 9.517 Å (Chabot et al., Acta Crystallographica B 37, 668, 1981; COD 2106278). The relaxed volume is 0.3% larger. In the measured cell, the relaxed fractional coordinates put every atom within 0.02 Å of its measured place.", "Measured: density 5.62 g/cm³ (ordered YZn3 type, from lattice constants, X-ray diffraction).", "Measured: volume 15.06 Å³/atom (diffraction)."], "structure": {"cell": {"a": 6.308, "b": 4.025, "c": 9.52}, "sites": [["Sc", "4c", 0.2391, 0.25, 0.3179], ["Rh", "4c", 0.0837, 0.25, 0.5991], ["Si", "4c", 0.2324, 0.25, 0.0284], ["Si", "4c", 0.4556, 0.25, 0.6579]], "relaxed_in": "r²SCAN", "before_relaxation": {"source": "a measured one from the Crystallography Open Database", "space_group": "Pnma", "cell": {"a": 6.292, "b": 4.025, "c": 9.517}, "sites": [["Sc", "4c", 0.2385, 0.25, 0.3181], ["Rh", "4c", 0.0832, 0.25, 0.5992], ["Si", "4c", 0.2318, 0.25, 0.0282], ["Si", "4c", 0.4573, 0.25, 0.6587]]}}, "notes_on_the_results": {"notes": ["The relaxed crystal is itself among the listed phases, one from the Materials Project, and the Materials Project or the COD lists a sample in its space group.", "No lower state came from starting with parallel spins.", "It has no gap, as the valence and conduction bands overlap, by at least 0.55 eV."]}, "run_times": {"relaxation_and_ground_state": ["r²SCAN single point, 2 runs (16 atoms): 8 s (140 k-points, light settings) and 17 s (36 k-points, spin-polarised) on 4 vCPUs (AMD EPYC).", "r²SCAN single point, 3 runs (16 atoms): from 9 s (360 k-points) to 33 s (140 k-points, spin-polarised, light settings) on 16 vCPUs (AMD EPYC), summing to 60 s.", "r²SCAN relaxation (16 atoms, 168 k-points, 7 steps): 24 s on 16 vCPUs (AMD EPYC).", "r²SCAN single point with band energies, 4 runs (16 atoms, 192 k-points): from 10 s (bands at 35 k-points) to 55 s (bands at 539 k-points) on 16 vCPUs (Intel Xeon), summing to 1.7 min.", "Together these used 52 vCPU-minutes."]}}